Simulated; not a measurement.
{"property": "hyperfine couplings of a paramagnetic defect, as ESR and ENDOR would see them", "host": "bixbyite In₂O₃", "formula": "In2O3", "defect": "Ga on a site of In next to Mo on a site of In", "symbol": "Ga_In–Mo_In", "charge": 1, "spin_S": "1", "lies_on": "site 1 of In's 2 kinds (6 O at a mean 2.18 Å in the crystal) and site 2 of In's 2 kinds (6 O at a mean 2.19 Å in the crystal)", "method": "Every coupling is calculated by DFT, and not measured, in the plane-wave PAW program VASP 6.6.1 (a patched build), with the tensors as in Szász, Hornos, Marsman and Gali (Phys. Rev. B 88, 075202). Each is under its method's name: the screened hybrid HSE06; DD-PBE0, an unscreened hybrid with a share of 1/ε∞ = 0.232 of exact exchange (with ε∞ from r²SCAN in our DFT code); the meta-GGA r²SCAN; or the GGA PBEsol. With less exact exchange a trapped carrier tends to spread further. The cell has 160 sites, on r²SCAN's lattice from our DFT code, with one mean-value k-point, a cutoff of 405 eV and the PAW files Ga_d_GW, In_d, Mo_sv_GW and O. The starting structure and the spin came from an earlier search over sites, shapes and spins, in r²SCAN and HSE06 in our DFT code. HSE06 relaxed it at that spin, aiming at forces under 0.05 eV/Å. Each method was then made self-consistent at that one structure and spin, from HSE06's orbitals. To show the one k-point's error, which is probably smaller in the hybrids, PBEsol was also run on a 2×2×2 Monkhorst–Pack mesh. The contact term includes VASP's perturbative term for the core's polarisation at Mo and O, which VASP finds with a GGA's potential in every method. It leaves out the frozen core's polarisation at Ga and In. No zero-field splitting is given, since this method can't give one for spins on heavier atoms or on separate anions. The calculation is scalar-relativistic, with no spin–orbit coupling, and so has no g shift and no orbital term. It has no vibrations either. Nuclear spins, moments and abundances are from EasySpin's table, after Stone (IAEA INDC(NDS)-0658 and 0650).", "lab_check": "For transition-metal guests' own nuclei, the method missed its check against 28 measured couplings: HSE06's median error in a coupling's size was 39%, with 8 within 30%. DD-PBE0's was 39%, r²SCAN's 51% and PBEsol's 48%. Even the 16 d³ and d⁵ ions of V to Fe, which have little orbital moment, were all too small in size in HSE06, by 30 to 57%. The 5 d⁷ and d⁸ ions of Co, Ni and Cu, whose orbital term is left out, were all too large, by 15 to 216%. For nuclei other than transition-metal guests' own, the method passed its check against 73 measured couplings of 45 centres: HSE06's median error in a coupling's size was 7%, with 65 within 30%. DD-PBE0's was 7%, r²SCAN's 10% and PBEsol's 19%. HSE06's median error in 16 measured quadrupole couplings' sizes was 8%, and 58 of 71 centres had the point group of their source's model. Signs weren't checked, and many of the measured values were read from abstracts or from others' tables. Another 8 measured centres have no finished calculation.", "known_error": "In tests in HSE06 on a few centres, the largest coupling of the atom with the most spin changed by up to 7% in a cell twice as large (5 centres, in SiC, AlN, Si₃N₄ and HfO₂), by up to 3% with a higher cutoff and finer grids (9 centres), and by under 1% when relaxed further (10). In the first two of those tests, weaker couplings changed by up to 11% and 6%. All of those were at the Γ point. For five more centres in smaller cells of InGaZnO₄, In₂O₃ and ZnO, three of them at a mean-value point, the higher cutoff and finer grids changed none by over 4%. In narrower gaps the spin reaches further, and the errors are larger: for Se⁺ in Si, in PBEsol, 512 sites on a mesh changed the nearest Si's coupling by about 20%, and a weaker one by over a factor of two. Each PAW file was tested on a few small radicals or free ions, against all-electron X2C in PySCF in the same functional, with the coupling's operator by our own code. Each isotope below has VASP's error in a for the worst test with s-like spin, and for the worst with pure p or d spin, whose a comes from polarisation alone, where there was such a test. Those errors are percentages of the all-electron HSE06 value, and a positive one lies on the side away from zero. With p or d spin, much of r²SCAN's and PBEsol's difference from HSE06 in a is this error in the core's treatment, so b and the atoms' spins compare the functionals more fairly. The field gradients weren't tested in that way. Quadrupole couplings of B, Zn, Ga, Ge and In may be somewhat off. Searching 61 defects again, with three times the random moves, found a lower state at 7 of their 183 stable charges (4%).", "definitions": "Couplings are for H = S·A·I, with the state's whole spin S, and include the sign of the isotope's magnetic moment. The isotropic part a is the contact term. The axial part b is half of the dipolar principal value of largest size, so an axial tensor has a + 2b along its axis and a − b across it. At g = 2, 28.0 MHz splits a line by 1 mT. Vzz is the electric field gradient's principal value of largest size, and η is |Vxx − Vyy|/|Vzz|. In the methods other than HSE06, b and Vzz are from the principal values whose axes lie nearest to HSE06's. An atom's spin is the net spin, in electrons, of all the space that is nearer to it than to any other atom, so a vacancy's is shared among its neighbours. The parts by angular momentum are those within its PAW sphere, which misses much of a diffuse orbital and can take in some of a neighbour's. Places are in Å from the defect's middle. They and the axes are in the Cartesian frame of the primitive cell below. A small v is a vacancy.", "notes": ["In PBEsol and PBEsol on the mesh a level is partly filled, or a filled one lies above an empty one, so there the state isn't a gapped ground state at this spin.", "Spin lies in the d shell of Mo. Except in high-spin d⁵ and octahedral d³, the missing orbital term can change its couplings by up to a factor of three, or even their sign."], "structure_in_HSE06": {"in_words": "One Mo lies on a 6-fold site of In, with 6 O at 2.00 to 2.17 Å. One Ga lies on a 6-fold site of In, with 6 O at 2.00 to 2.24 Å. Those two atoms are 3.35 Å apart.", "atoms_as_element_x_y_z_spin": ["Mo 1.11 0.04 -1.25 1.63", "Ga -1.11 -0.04 1.25 0.01", "O 0.40 1.22 0.20 0.04", "O -2.41 -1.29 2.12 0.00", "O 2.56 -0.91 -0.23 0.06", "O 0.45 -1.21 -2.69 0.04", "O 2.57 0.93 -2.33 0.06", "O -2.32 0.88 -0.08 0.00", "O 0.21 -0.85 2.56 0.00", "O -0.17 -1.26 -0.08 0.03", "O -1.91 1.33 2.53 0.00", "O -0.08 1.38 -2.43 0.03"]}, "spin_on_all_atoms_by_element": {"HSE06": {"Ga": 0.01, "In": 0.05, "Mo": 1.63, "O": 0.31}, "DD-PBE0": {"Ga": 0.01, "In": 0.06, "Mo": 1.62, "O": 0.31}, "r²SCAN": {"Ga": 0.01, "In": 0.07, "Mo": 1.59, "O": 0.33}, "PBEsol": {"Ga": 0.02, "In": 0.18, "Mo": 1.31, "O": 0.5}, "PBEsol on the mesh": {"Ga": 0.01, "In": 0.2, "Mo": 1.29, "O": 0.5}}, "isotopes": {"⁹⁵Mo": {"I": "5/2", "γ/2π_MHz/T": -2.788, "Q_barn": -0.022, "natural_abundance_percent": 15.92, "tests_on_radicals": {"with pure d spin": {"all_electron_a_in_HSE06_MHz": 182, "VASP's_error_percent": {"HSE06": -7, "r²SCAN": -14, "PBEsol": -7}}}}, "⁶⁹Ga": {"I": "3/2", "γ/2π_MHz/T": 10.248, "Q_barn": 0.171, "natural_abundance_percent": 60.108, "tests_on_radicals": {"with s-like spin": {"all_electron_a_in_HSE06_MHz": 1783, "VASP's_error_percent": {"HSE06": -1, "r²SCAN": -3, "PBEsol": 0}}, "with pure p spin": {"all_electron_a_in_HSE06_MHz": -310, "VASP's_error_percent": {"HSE06": 22, "r²SCAN": 31, "PBEsol": 5}}, "VASP's_error_in_b_in_HSE06_percent": -2}}, "¹¹⁵In": {"I": "9/2", "γ/2π_MHz/T": 9.386, "Q_barn": 0.77, "natural_abundance_percent": 95.71, "tests_on_radicals": {"with s-like spin": {"all_electron_a_in_HSE06_MHz": 3007, "VASP's_error_percent": {"HSE06": -3, "r²SCAN": 0, "PBEsol": 1}}, "with pure p spin": {"all_electron_a_in_HSE06_MHz": -489, "VASP's_error_percent": {"HSE06": -3, "r²SCAN": 2, "PBEsol": -2}}, "VASP's_error_in_b_in_HSE06_percent": 0}}, "¹⁷O": {"I": "5/2", "γ/2π_MHz/T": -5.774, "Q_barn": -0.0256, "natural_abundance_percent": 0.038, "tests_on_radicals": {"with s-like spin": {"all_electron_a_in_HSE06_MHz": -275, "VASP's_error_percent": {"HSE06": 3, "r²SCAN": 15, "PBEsol": 6}}, "with pure p spin": {"all_electron_a_in_HSE06_MHz": -58.8, "VASP's_error_percent": {"HSE06": 5, "r²SCAN": 69, "PBEsol": 19}}, "VASP's_error_in_b_in_HSE06_percent": 2}}}, "about_the_shells": "No symmetry was imposed on the runs. The approximate point group has those of the crystal's operations that keep the nearby atoms within 0.07 Å (0.2 Å in a flexible network, if its bonds match), and the main spins and their couplings within 15%, in HSE06 or on a mesh if one was run. Spins and tensors are averaged over it, since the supercell and its k-point often have less symmetry than the defect. Where they split like nuclei by more than that, the group found is too low. A shell is the nuclei of one element that lie about as far from the defect's middle and whose principal values match within about 5% of the largest, by symmetry or by chance. Its values are their mean, and its place, neighbours and axis are those of one of them. Only the defect's own atoms, those with the most spin and the most strongly coupled are given, and none that lies nearly as close to the defect's image in the next cell. The values are for one frozen structure, whose spin can be gathered on fewer atoms than ESR finds. A real centre that hops or tunnels between like distortions shows their average, and one on another of the host's sites may differ.", "approximate_point_group": "C1", "shells": [{"nucleus": "⁹⁵Mo", "count": 1, "role": "the defect's own and the one with the most spin in HSE06", "place_Å": "1.11 0.04 -1.25", "neighbours": "6 O at 2.00 to 2.17 Å", "spin_on_each_atom": {"HSE06": 1.628, "DD-PBE0": 1.622, "r²SCAN": 1.588, "PBEsol": 1.306, "PBEsol on the mesh": 1.287}, "spin_in_its_sphere_in_HSE06": {"s": 0.007, "p": -0.001, "d": 1.482, "f": 0.001}, "isotropic_a_MHz": {"HSE06": 84.1, "DD-PBE0": 85.8, "r²SCAN": 74.5, "PBEsol": 44.1, "PBEsol on the mesh": 43.9}, "core's_part_of_a_in_HSE06_MHz": 18.0, "axial_b_MHz": {"HSE06": -10.3, "DD-PBE0": -10.2, "r²SCAN": -9.02, "PBEsol": -8.25, "PBEsol on the mesh": -8.85}, "principal_values_in_HSE06_MHz": [100, 88.5, 63.6], "axis_of_b_in_HSE06": "-0.05 0.71 -0.70", "quadrupole_coupling_eQVzz/h_MHz": {"HSE06": 7.55, "DD-PBE0": 7.51, "r²SCAN": 6.97, "PBEsol": 5.85, "PBEsol on the mesh": 5.76}, "η_in_HSE06": 0.35}, {"nucleus": "⁶⁹Ga", "count": 1, "role": "the defect's own", "place_Å": "-1.11 -0.04 1.25", "from_the_nearest_atom_with_the_most_spin_Å": 3.35, "neighbours": "6 O at 2.00 to 2.24 Å", "spin_on_each_atom": {"HSE06": 0.009, "DD-PBE0": 0.01, "r²SCAN": 0.012, "PBEsol": 0.017, "PBEsol on the mesh": 0.015}, "spin_in_its_sphere_in_HSE06": {"s": 0.006, "p": 0.003}, "isotropic_a_MHz": {"HSE06": 58.6, "DD-PBE0": 60.3, "r²SCAN": 83.3, "PBEsol": 122, "PBEsol on the mesh": 107}, "axial_b_MHz": {"HSE06": 1.27, "DD-PBE0": 1.29, "r²SCAN": 1.32, "PBEsol": 1.31, "PBEsol on the mesh": 1.32}, "principal_values_in_HSE06_MHz": [61.1, 57.4, 57.2], "axis_of_b_in_HSE06": "0.75 0.11 -0.66", "quadrupole_coupling_eQVzz/h_MHz": {"HSE06": 18.4, "DD-PBE0": 18.4, "r²SCAN": 17.7, "PBEsol": 17.7, "PBEsol on the mesh": 17.7}, "η_in_HSE06": 0.34}, {"nucleus": "¹¹⁵In", "count": 1, "place_Å": "1.43 -2.14 1.23", "from_the_nearest_atom_with_the_most_spin_Å": 3.32, "neighbours": "6 O at 2.12 to 2.25 Å", "spin_on_each_atom": {"HSE06": 0.009, "DD-PBE0": 0.009, "r²SCAN": 0.011, "PBEsol": 0.015, "PBEsol on the mesh": 0.014}, "spin_in_its_sphere_in_HSE06": {"s": 0.008, "p": 0.003}, "isotropic_a_MHz": {"HSE06": 112, "DD-PBE0": 114, "r²SCAN": 143, "PBEsol": 196, "PBEsol on the mesh": 184}, "axial_b_MHz": {"HSE06": 1.89, "DD-PBE0": 1.92, "r²SCAN": 1.83, "PBEsol": 1.91, "PBEsol on the mesh": 1.88}, "principal_values_in_HSE06_MHz": [115, 110, 110], "axis_of_b_in_HSE06": "-0.02 -0.53 0.85", "quadrupole_coupling_eQVzz/h_MHz": {"HSE06": 132, "DD-PBE0": 132, "r²SCAN": 127, "PBEsol": 130, "PBEsol on the mesh": 131}, "η_in_HSE06": 0.61}, {"nucleus": "¹¹⁵In", "count": 1, "place_Å": "-1.08 0.03 -3.83", "from_the_nearest_atom_with_the_most_spin_Å": 3.38, "neighbours": "6 O at 2.16 to 2.27 Å", "spin_on_each_atom": {"HSE06": 0.01, "DD-PBE0": 0.01, "r²SCAN": 0.013, "PBEsol": 0.018, "PBEsol on the mesh": 0.017}, "spin_in_its_sphere_in_HSE06": {"s": 0.008, "p": 0.003, "d": 0.001}, "isotropic_a_MHz": {"HSE06": 112, "DD-PBE0": 114, "r²SCAN": 155, "PBEsol": 228, "PBEsol on the mesh": 207}, "axial_b_MHz": {"HSE06": 1.67, "DD-PBE0": 1.69, "r²SCAN": 1.66, "PBEsol": 1.77, "PBEsol on the mesh": 1.76}, "principal_values_in_HSE06_MHz": [115, 110, 110], "axis_of_b_in_HSE06": "0.78 -0.11 0.62", "quadrupole_coupling_eQVzz/h_MHz": {"HSE06": 180, "DD-PBE0": 179, "r²SCAN": 169, "PBEsol": 173, "PBEsol on the mesh": 173}, "η_in_HSE06": 0.24}, {"nucleus": "¹¹⁵In", "count": 1, "place_Å": "1.46 2.20 -3.83", "from_the_nearest_atom_with_the_most_spin_Å": 3.38, "neighbours": "6 O at 2.13 to 2.26 Å", "spin_on_each_atom": {"HSE06": 0.009, "DD-PBE0": 0.009, "r²SCAN": 0.011, "PBEsol": 0.012, "PBEsol on the mesh": 0.014}, "spin_in_its_sphere_in_HSE06": {"s": 0.008, "p": 0.003}, "isotropic_a_MHz": {"HSE06": 109, "DD-PBE0": 111, "r²SCAN": 138, "PBEsol": 140, "PBEsol on the mesh": 179}, "axial_b_MHz": {"HSE06": 2.19, "DD-PBE0": 2.22, "r²SCAN": 2.15, "PBEsol": 2.42, "PBEsol on the mesh": 2.14}, "principal_values_in_HSE06_MHz": [113, 107, 107], "axis_of_b_in_HSE06": "0.01 -0.56 0.83", "quadrupole_coupling_eQVzz/h_MHz": {"HSE06": 127, "DD-PBE0": 127, "r²SCAN": 122, "PBEsol": 127, "PBEsol on the mesh": 127}, "η_in_HSE06": 0.77}, {"nucleus": "¹¹⁵In", "count": 1, "place_Å": "-1.09 2.52 -0.93", "from_the_nearest_atom_with_the_most_spin_Å": 3.33, "neighbours": "6 O at 2.13 to 2.27 Å", "spin_on_each_atom": {"HSE06": 0.007, "DD-PBE0": 0.007, "r²SCAN": 0.008, "PBEsol": 0.008, "PBEsol on the mesh": 0.008}, "spin_in_its_sphere_in_HSE06": {"s": 0.006, "p": 0.002}, "isotropic_a_MHz": {"HSE06": 87.2, "DD-PBE0": 88.5, "r²SCAN": 110, "PBEsol": 99.8, "PBEsol on the mesh": 101}, "axial_b_MHz": {"HSE06": 1.24, "DD-PBE0": 1.25, "r²SCAN": 1.16, "PBEsol": 0.91, "PBEsol on the mesh": 0.96}, "principal_values_in_HSE06_MHz": [89.7, 86.0, 85.8], "axis_of_b_in_HSE06": "0.77 -0.64 0.03", "quadrupole_coupling_eQVzz/h_MHz": {"HSE06": -121, "DD-PBE0": -120, "r²SCAN": -114, "PBEsol": -112, "PBEsol on the mesh": -111}, "η_in_HSE06": 0.81}, {"nucleus": "¹¹⁵In", "count": 1, "place_Å": "-1.09 -2.50 -1.60", "from_the_nearest_atom_with_the_most_spin_Å": 3.38, "neighbours": "6 O at 2.11 to 2.28 Å", "spin_on_each_atom": {"HSE06": 0.006, "DD-PBE0": 0.006, "r²SCAN": 0.007, "PBEsol": 0.005, "PBEsol on the mesh": 0.007}, "spin_in_its_sphere_in_HSE06": {"s": 0.005, "p": 0.002}, "isotropic_a_MHz": {"HSE06": 70.5, "DD-PBE0": 71.6, "r²SCAN": 88.4, "PBEsol": 62.6, "PBEsol on the mesh": 84.1}, "axial_b_MHz": {"HSE06": 1.15, "DD-PBE0": 1.15, "r²SCAN": 1.08, "PBEsol": 0.97, "PBEsol on the mesh": 0.85}, "principal_values_in_HSE06_MHz": [72.8, 69.4, 69.3], "axis_of_b_in_HSE06": "0.74 0.68 0.00", "quadrupole_coupling_eQVzz/h_MHz": {"HSE06": -93.6, "DD-PBE0": -93.4, "r²SCAN": -88.3, "PBEsol": -86.8, "PBEsol on the mesh": -85.4}, "η_in_HSE06": 0.82}, {"nucleus": "¹⁷O", "count": 1, "place_Å": "0.40 1.22 0.20", "from_the_nearest_atom_with_the_most_spin_Å": 2.0, "neighbours": "1 Mo at 2.00 Å, 1 Ga at 2.24 Å and 2 In at 2.24 to 2.27 Å", "spin_on_each_atom": {"HSE06": 0.04, "DD-PBE0": 0.041, "r²SCAN": 0.04, "PBEsol": 0.037, "PBEsol on the mesh": 0.039}, "spin_in_its_sphere_in_HSE06": {"p": 0.002}, "isotropic_a_MHz": {"HSE06": 1.29, "DD-PBE0": 1.22, "r²SCAN": -1.47, "PBEsol": -1.43, "PBEsol on the mesh": -1.45}, "core's_part_of_a_in_HSE06_MHz": 0.38, "axial_b_MHz": {"HSE06": -3.14, "DD-PBE0": -3.13, "r²SCAN": -3.02, "PBEsol": -2.47, "PBEsol on the mesh": -2.76}, "principal_values_in_HSE06_MHz": [6.47, -4.99, 2.39], "axis_of_b_in_HSE06": "-0.06 0.77 -0.63", "quadrupole_coupling_eQVzz/h_MHz": {"HSE06": 2.63, "DD-PBE0": 2.62, "r²SCAN": 2.6, "PBEsol": 2.22, "PBEsol on the mesh": 2.28}, "η_in_HSE06": 0.97}], "agreement_between_methods": {"about": "Each is against HSE06. The overlap is 1 − Σ|s − s′|/Σ(|s| + |s′|) over all atoms, and is 1 where their spins are the same. The counts and the mean are over the shells above that have a principal value of 5 MHz or more in HSE06, and the mean is of the changes' sizes, in the principal value whose axis lies nearest to that of HSE06's largest. DD-PBE0 has nearly HSE06's share of exact exchange in this host, so their agreement is little test.", "DD-PBE0": {"overlap_of_the_atoms'_spins": 1.0, "shells_with_the_same_sign_of_a": "8 of 8", "same_strongest_shell": true, "mean_change_in_the_largest_principal_value_percent": 2}, "r²SCAN": {"overlap_of_the_atoms'_spins": 0.98, "shells_with_the_same_sign_of_a": "7 of 8", "same_strongest_shell": false, "mean_change_in_the_largest_principal_value_percent": 30}, "PBEsol": {"overlap_of_the_atoms'_spins": 0.84, "shells_with_the_same_sign_of_a": "7 of 8", "same_strongest_shell": false, "mean_change_in_the_largest_principal_value_percent": 54}}, "host_crystal": {"space_group": "Ia-3", "primitive_cell_Å": ["5.0785 5.0785 5.0785", "5.0785 -5.0785 -5.0785", "-5.0785 5.0785 -5.0785"], "supercell_matrix": [[-1, 1, 0], [-1, -1, -2], [-1, -2, -1]], "nearest_image_Å": 14.4}, "run_times": ["a rough start in PBEsol or PBEsol+U, an HSE06 relaxation, and the couplings in HSE06 and then in the three other methods, and in PBEsol on a mesh, in VASP (160 atoms): 36,845 s on 32 vCPUs (Intel Xeon)."]}